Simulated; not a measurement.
{"material": "amorphous SiO₂/largely crystalline HfO₂ with an oxide layer of 75% Yb and 25% Ta", "family": "dipole layers between amorphous silica and largely crystalline hafnia", "design": {"dopant": "Yb", "codopant": "Ta", "share": 25}, "added_cations_1e14_per_cm2": {"Ta": 1.81, "Yb": 5.44}, "method": "Learned potentials made this structure. NEP89 quenched the two films, and PET-MAD relaxed them, and then, with every mass set to 25 u, melted the middle of the stack at 5000 K, held it at 3200 K for 4.5 ps, cooled it to 1400 K in 9 ps and then to 100 K, and relaxed it. r²SCAN in VASP at 420 eV (PAW, Γ point, dipole correction) then relaxed it for up to 12 steps, towards 0.12 eV/Å. Atoms tagged 0 stayed where the potentials put them, and those tagged 2 moved as one body. A threshold shift is the vacuum step of a blank, which is the same stack with a layer of HfO₂, less this stack's. The learned potential is poor for open 4f shells, so it melted Lu in place of Yb, and only the DFT relaxation tells the two apart. There Yb is trivalent, with its 4f electrons held in the core, so their levels are left out of the gap. Our DFT code has no PAW file of Eu, Gd or Yb with 4f in the core, so VASP calculated these cells. The undoped ones are our DFT code's.", "check_against_measurements": "This method missed its check: for six elements, differences between mean shifts were 0.32 V off, where 0.25 was allowed and predicting no change gives 0.44. That supports a large change's direction, and not its size. The other quantities are unchecked. No measured shift was compared for Yb.", "limits": "There is no silicon channel, gate metal or fixed charge, and the layer was put at the interface by hand. The potentials have no explicit long-range electrostatics. PET-MAD's energies favour large dipoles more than r²SCAN's do, so it probably exaggerates differences between layers. The slab's free faces can set its gap. The melt's height is fixed by an assumed volume for each oxide, which the added thickness mostly repeats.", "note": "This is one small glass. Its step scatters from glass to glass by 0.6 to 1.2 V, depending on the layer, so only the mean of many is a prediction. A state's shares are of its weight inside VASP's PAW spheres, and another division would give other shares.", "zero_of_the_shifts": "The blank only adds HfO₂ to HfO₂, which should shift nothing, yet its vacuum step lies 0.26 ± 0.05 V from that of the stack with no layer, for an unknown cause. So the zero of these shifts is unsure by about that much, and those from the blank were mostly more negative than the measured ones.", "threshold_shift_of_all_cells_V": {"mean": 0.003, "standard_error": 0.075, "cells": 128, "mean_from_the_stack_with_no_layer": 0.268}, "r2SCAN": {"vacuum_step_hafnia_less_silica_eV": -1.16, "slab_gap_eV": 4.024, "highest_filled_state_shares": {"O": 0.94, "Si": 0.0, "Hf": 0.04, "Ta": 0.01, "Yb": 0.01}, "lowest_empty_state_shares": {"O": 0.17, "Si": 0.0, "Hf": 0.17, "Ta": 0.59, "Yb": 0.06}, "threshold_shift_V": -0.458, "largest_force_left_eV_per_angstrom": 0.164, "dopants": {"Ta": {"effective_coordination_number": 5.63, "oxygen_bond_angstrom": 2.002, "share_of_its_oxygens_on_Si": 0.09, "share_of_its_oxygens_on_Hf": 0.73}, "Yb": {"effective_coordination_number": 4.84, "oxygen_bond_angstrom": 2.164, "share_of_its_oxygens_on_Si": 0.43, "share_of_its_oxygens_on_Hf": 0.52}}, "Si_O_Si_bridges": 43, "oxygens_on_one_Si": 10, "O_O_bonds": 0}, "structure_from_the_learned_potentials": {"cell_angstrom": [10.5, 10.5, 29.0], "elements": "O O O O Si O Si O O O O O Si O O Si Si Si O Si Si O O O Si O Si O O Si O O O Si O O O O O Si Si O O Si O O O O O Si Si O O O O O O Si Si O Si O O O Si Si O O Si O O Si O O Hf Hf O O O O O O O O O Hf Hf O Hf O Hf Hf Hf Hf O O Hf O Hf O O O O O O O O Hf Hf O Hf Hf Hf O O O Hf O O O O O O Hf O Hf O O O O O O Hf Hf O O O Hf O O O O Hf Hf O O O Ta O Yb Yb O Yb O Yb O O Yb O O Ta O O O O Yb", "tags": "1011000011011110101110010000111011011111000100010111010000001110010100101121121211222112121112222122121112122222112222212112111112122121111222121111111111111111111111", "positions_angstrom": [[4.238, 8.792, 9.478], [8.443, 6.073, 7.737], [6.282, 5.604, 12.513], [4.35, 1.438, 12.641], [9.724, 2.888, 8.219], [2.887, 0.908, 7.923], [4.263, 3.494, 6.891], [10.034, 6.24, 5.728], [0.802, 9.206, 10.032], [2.286, 10.415, 11.896], [4.219, 4.968, 6.224], [9.922, 6.179, 10.44], [3.557, 1.783, 9.161], [5.462, 6.605, 10.144], [1.487, 4.838, 11.526], [7.697, 0.242, 5.748], [2.806, 1.531, 12.025], [8.454, 5.959, 6.104], [6.78, 8.375, 15.865], [2.479, 6.043, 11.961], [6.746, 6.298, 11.09], [3.634, 6.554, 8.086], [2.22, 6.694, 5.922], [9.792, 3.507, 11.395], [1.938, 1.7, 6.837], [7.77, 4.581, 5.514], [6.352, 8.117, 6.008], [4.83, 7.526, 5.864], [7.611, 5.276, 10.104], [4.998, 0.01, 13.185], [8.046, 1.673, 11.916], [3.028, 2.708, 6.135], [8.916, 8.787, 8.906], [8.953, 5.552, 9.216], [8.655, 2.882, 7.031], [9.076, 1.983, 9.387], [7.626, 7.55, 11.561], [4.912, 7.119, 14.468], [2.7, 2.118, 10.515], [9.283, 2.022, 11.001], [7.491, 9.409, 8.392], [9.236, 10.458, 5.305], [0.541, 7.594, 7.822], [0.742, 10.086, 11.399], [6.641, 9.567, 5.276], [3.904, 3.24, 8.483], [10.012, 4.357, 8.853], [6.724, 9.773, 9.738], [6.643, 8.289, 7.591], [4.074, 7.169, 9.541], [5.075, 5.732, 13.617], [0.137, 9.228, 12.61], [7.672, 0.173, 7.383], [0.014, 0.98, 11.208], [0.144, 10.117, 7.59], [0.609, 8.67, 5.421], [5.844, 3.1, 6.72], [0.024, 8.908, 8.67], [0.727, 7.261, 6.222], [7.322, 1.73, 5.196], [10.39, 4.975, 11.528], [3.741, 5.423, 12.746], [2.922, 6.806, 10.6], [1.306, 0.767, 5.665], [0.179, 10.134, 5.959], [5.196, 9.882, 10.209], [0.671, 2.4, 7.638], [9.288, 7.402, 14.962], [3.73, 6.478, 6.488], [7.495, 7.1, 5.462], [4.757, 0.866, 9.726], [7.357, 3.101, 6.103], [1.1, 5.312, 15.961], [1.423, 2.743, 18.969], [7.392, 7.114, 23.376], [10.01, 3.534, 19.516], [3.852, 9.989, 14.221], [8.54, 1.864, 23.804], [6.032, 3.755, 17.717], [8.866, 3.616, 21.991], [2.961, 5.094, 17.648], [9.379, 8.894, 20.133], [3.289, 5.361, 23.801], [0.892, 3.612, 21.798], [0.853, 8.864, 23.756], [8.918, 0.046, 19.027], [4.624, 4.477, 16.585], [8.541, 8.862, 23.804], [7.994, 3.255, 16.978], [6.14, 3.616, 21.791], [10.267, 0.391, 16.212], [1.568, 3.646, 17.056], [8.836, 6.98, 19.647], [7.392, 3.614, 23.377], [3.295, 8.868, 23.8], [6.099, 8.866, 23.745], [4.731, 8.866, 22.27], [0.886, 2.075, 15.996], [9.983, 8.865, 22.281], [3.294, 1.865, 23.8], [5.088, 9.837, 17.008], [3.611, 3.614, 21.983], [8.728, 3.371, 15.072], [1.646, 7.025, 12.902], [6.988, 0.226, 18.493], [3.616, 7.115, 21.991], [10.037, 3.993, 17.611], [4.731, 1.866, 22.27], [7.395, 0.113, 23.377], [0.85, 1.866, 23.758], [9.983, 1.866, 22.283], [2.145, 3.613, 23.38], [1.488, 0.85, 19.667], [7.232, 5.691, 19.754], [8.864, 7.118, 21.985], [6.094, 5.365, 23.748], [2.145, 7.114, 23.381], [6.142, 7.113, 21.789], [0.894, 7.117, 21.797], [8.743, 0.365, 14.944], [3.614, 0.117, 21.984], [9.007, 1.52, 17.467], [6.745, 1.923, 16.044], [2.149, 0.114, 23.382], [2.806, 7.85, 15.767], [5.078, 0.09, 19.193], [1.309, 10.124, 15.253], [9.925, 1.551, 20.172], [8.053, 3.212, 19.182], [0.847, 5.369, 23.749], [8.833, 9.483, 17.106], [8.537, 5.367, 23.8], [4.728, 5.364, 22.272], [6.212, 3.808, 19.754], [6.099, 1.867, 23.744], [0.433, 10.431, 18.311], [10.024, 5.408, 20.163], [5.519, 6.991, 19.265], [5.07, 8.823, 20.114], [8.867, 0.114, 21.991], [0.893, 0.114, 21.801], [6.142, 0.114, 21.791], [7.052, 10.45, 16.309], [9.979, 5.368, 22.276], [5.165, 1.964, 20.046], [6.296, 0.204, 14.101], [1.989, 2.178, 13.222], [8.311, 7.438, 16.643], [8.097, 5.561, 16.516], [7.672, 1.893, 13.935], [1.806, 6.882, 17.34], [5.437, 6.378, 17.101], [2.126, 8.78, 13.87], [5.276, 4.554, 14.721], [9.276, 7.642, 12.763], [9.771, 5.566, 12.921], [7.333, 7.751, 18.443], [2.67, 1.338, 14.996], [5.162, 9.642, 11.822], [3.785, 7.736, 18.082], [4.667, 8.003, 16.314], [9.917, 7.131, 17.883], [3.15, 0.327, 18.908], [4.775, 5.295, 20.072], [3.368, 2.902, 16.284], [9.752, 5.193, 15.018]]}, "structure_after_r2SCAN": {"cell_angstrom": [10.5, 10.5, 29.0], "elements": "O O O O Si O Si O O O O O Si O O Si Si Si O Si Si O O O Si O Si O O Si O O O Si O O O O O Si Si O O Si O O O O O Si Si O O O O O O Si Si O Si O O O Si Si O O Si O O Si O O Hf Hf O O O O O O O O O Hf Hf O Hf O Hf Hf Hf Hf O O Hf O Hf O O O O O O O O Hf Hf O Hf Hf Hf O O O Hf O O O O O O Hf O Hf O O O O O O Hf Hf O O O Hf O O O O Hf Hf O O O Ta O Yb Yb O Yb O Yb O O Yb O O Ta O O O O Yb", "tags": "1011000011011110101110010000111011011111000100010111010000001110010100101121121211222112121112222122121112122222112222212112111112122121111222121111111111111111111111", "positions_angstrom": [[4.204, 8.835, 9.395], [8.443, 6.073, 7.737], [6.144, 5.526, 12.398], [4.259, 1.362, 12.672], [9.724, 2.888, 8.219], [2.887, 0.908, 7.923], [4.263, 3.494, 6.891], [10.034, 6.24, 5.728], [0.769, 9.164, 10.054], [2.233, 10.399, 11.873], [4.219, 4.968, 6.224], [9.847, 6.134, 10.47], [3.556, 1.786, 9.154], [5.426, 6.661, 10.111], [1.435, 4.779, 11.381], [7.697, 0.242, 5.748], [2.742, 1.516, 11.999], [8.454, 5.959, 6.104], [6.67, 8.395, 15.679], [2.33, 6.06, 11.815], [6.692, 6.263, 11.039], [3.634, 6.554, 8.086], [2.22, 6.694, 5.922], [9.68, 3.427, 11.346], [1.938, 1.7, 6.837], [7.77, 4.581, 5.514], [6.352, 8.117, 6.008], [4.83, 7.526, 5.864], [7.54, 5.233, 10.044], [4.92, -0.088, 13.143], [7.93, 1.545, 11.76], [3.028, 2.708, 6.135], [8.915, 8.786, 8.903], [8.91, 5.526, 9.209], [8.655, 2.882, 7.031], [9.037, 1.942, 9.317], [7.618, 7.464, 11.537], [4.841, 7.157, 14.288], [2.682, 2.106, 10.494], [9.202, 1.945, 10.924], [7.491, 9.409, 8.392], [9.236, 10.458, 5.305], [0.541, 7.594, 7.822], [0.683, 10.088, 11.39], [6.641, 9.567, 5.276], [3.904, 3.24, 8.483], [10.012, 4.357, 8.853], [6.714, 9.768, 9.734], [6.643, 8.289, 7.591], [4.043, 7.216, 9.507], [4.946, 5.744, 13.489], [0.049, 9.297, 12.622], [7.672, 0.173, 7.383], [-0.014, 0.98, 11.132], [0.144, 10.117, 7.59], [0.609, 8.67, 5.421], [5.844, 3.1, 6.72], [0.024, 8.908, 8.67], [0.727, 7.261, 6.222], [7.322, 1.73, 5.196], [10.338, 4.857, 11.497], [3.569, 5.511, 12.669], [2.846, 6.869, 10.518], [1.306, 0.767, 5.665], [0.179, 10.134, 5.959], [5.174, 9.887, 10.16], [0.671, 2.4, 7.638], [9.246, 7.364, 14.782], [3.73, 6.478, 6.488], [7.495, 7.1, 5.462], [4.769, 0.892, 9.721], [7.357, 3.101, 6.103], [1.085, 5.302, 15.801], [1.291, 2.728, 18.756], [7.267, 7.092, 23.097], [9.874, 3.504, 19.248], [3.809, 9.831, 14.188], [8.414, 1.843, 23.524], [5.897, 3.752, 17.494], [8.741, 3.594, 21.712], [2.845, 5.091, 17.567], [9.323, 8.864, 19.888], [3.164, 5.339, 23.522], [0.767, 3.59, 21.519], [0.728, 8.842, 23.477], [8.815, 0.007, 18.8], [4.479, 4.543, 16.452], [8.416, 8.841, 23.525], [7.837, 3.219, 16.784], [6.015, 3.595, 21.512], [10.183, 0.426, 16.023], [1.498, 3.645, 16.897], [8.734, 6.96, 19.4], [7.267, 3.592, 23.098], [3.17, 8.846, 23.521], [5.974, 8.844, 23.466], [4.606, 8.845, 21.991], [0.831, 2.075, 15.825], [9.858, 8.843, 22.002], [3.169, 1.843, 23.52], [4.977, 9.876, 16.829], [3.486, 3.592, 21.704], [8.57, 3.365, 14.908], [1.377, 7.053, 12.656], [6.894, 0.217, 18.296], [3.49, 7.093, 21.712], [9.928, 3.993, 17.347], [4.606, 1.844, 21.991], [7.27, 0.091, 23.098], [0.725, 1.844, 23.479], [9.858, 1.844, 22.004], [2.019, 3.591, 23.101], [1.376, 0.841, 19.429], [7.122, 5.674, 19.496], [8.739, 7.096, 21.706], [5.969, 5.343, 23.469], [2.019, 7.092, 23.102], [6.016, 7.091, 21.51], [0.768, 7.095, 21.518], [8.657, 0.428, 14.778], [3.489, 0.095, 21.704], [8.904, 1.518, 17.274], [6.616, 1.899, 15.868], [2.024, 0.092, 23.103], [2.666, 7.754, 15.573], [4.975, 0.093, 18.958], [1.258, 10.122, 15.141], [9.809, 1.528, 19.916], [7.923, 3.205, 18.946], [0.722, 5.347, 23.47], [8.747, 9.482, 16.89], [8.412, 5.345, 23.521], [4.603, 5.342, 21.993], [6.096, 3.811, 19.506], [5.974, 1.845, 23.465], [0.327, 10.434, 18.074], [9.888, 5.365, 19.906], [5.436, 6.998, 19.037], [4.942, 8.82, 19.866], [8.742, 0.092, 21.712], [0.768, 0.092, 21.522], [6.017, 0.092, 21.512], [6.979, 10.45, 16.117], [9.854, 5.346, 21.997], [5.046, 1.959, 19.799], [6.227, 0.158, 14.014], [1.918, 2.179, 13.176], [8.206, 7.454, 16.41], [7.942, 5.581, 16.351], [7.53, 1.911, 13.767], [1.711, 6.866, 17.208], [5.318, 6.421, 16.915], [2.005, 8.736, 13.776], [5.092, 4.567, 14.591], [9.41, 7.506, 12.552], [9.756, 5.413, 12.899], [7.245, 7.778, 18.259], [2.646, 1.313, 14.93], [5.081, 9.591, 11.759], [3.657, 7.78, 17.865], [4.532, 8.06, 16.102], [9.823, 7.102, 17.664], [3.041, 0.362, 18.664], [4.681, 5.299, 19.826], [3.286, 2.925, 16.157], [9.668, 5.149, 14.996]]}, "run_times": ["melt and quench of 2 cells with the learned potential PET-MAD, 64 runs (166 atoms): 2,061 to 5,567 s each on 4 vCPUs (AMD EPYC, Intel Xeon).", "r²SCAN relaxation in VASP, 128 runs (166 atoms): 935 to 7,889 s each on 16 vCPUs (AMD EPYC, Intel Xeon).", "HSE06 single point in VASP, 4 runs (166 atoms): 1,552 to 1,945 s each on 16 vCPUs (AMD EPYC)."]}